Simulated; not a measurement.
{"formula": "TiOCl3", "space_group": "P2_1", "property": "Bader charges", "method": {"name": "r²SCAN+rVV10, with Bader's analysis of the density", "program": "our DFT code", "known_error": "In our tests on over 100 crystals, our DFT code's and VASP's mean charges of an element differed by 0.01 e in the median, and by about 0.3 e at most, in perchlorates, where our DFT code's match a calculation with all the electrons."}, "notes": ["Sites are numbered by element in the order of the structure's list, and are given only where an element's atoms differ by 0.05 e or more.", "A Bader charge is not an oxidation state: in a salt it's usually smaller, and in an alloy it also counts how the atoms share the space.", "Our own script averages the atoms' charges, and gives any maximum of the density on a bond between two like atoms of a non-metal or metalloid to those atoms.", "The remaining notes are on the crystal's structure and ground state.", "The gap of a halide in r²SCAN+rVV10 is typically 25 to 35% too narrow, by our tests."], "caution": "The crystal's structure or ground state is in some doubt; see the notes after the results.", "values": {"mean_charges_e": {"Ti": 2.2, "O": -1.18, "Cl": -0.34}, "charges_of_unlike_sites_e": {"Cl1": -0.51, "Cl2": -0.48, "Cl3": 0.04, "Cl4": -0.49, "Cl5": -0.06, "Cl6": -0.51}, "mean_basin_volumes_Å3": {"Ti": 8.1, "O": 13.6, "Cl": 31.4}}, "structure": {"cell": {"a": 3.74, "b": 14.394, "c": 9.02, "beta": 100.79}, "sites": [["Ti", "2a", -0.1409, 0, 0.2141], ["Ti", "2a", 0.5214, 0.534, 0.5194], ["O", "2a", -0.0431, 0.0334, 0.432], ["O", "2a", 0.6206, 0.5187, 0.7413], ["Cl", "2a", -0.2507, 0.0399, -0.0251], ["Cl", "2a", -0.1408, 0.847, 0.2168], ["Cl", "2a", 0.0358, 0.7719, 0.9355], ["Cl", "2a", 0.4573, 0.4109, 0.3757], ["Cl", "2a", 0.116, 0.7094, 0.7456], ["Cl", "2a", 0.4566, 0.665, 0.3932]], "relaxed_in": "r²SCAN+rVV10", "starting_structure": "a calculated one from the Alexandria database"}, "ground_state": {"method": "r²SCAN+rVV10", "program": "our DFT code", "energy_above_hull_meV_per_atom": 30, "magnetic_order": "none"}, "notes_on_the_results": {"notes": ["The basins leave out 3% of the cell, where the density is under 0.001 electrons per bohr³.", "The remaining notes are on the crystal's structure and ground state.", "The crystal's relaxation moved far from the starting structure."]}, "run_times": {"this_property": ["Our DFT code, r²SCAN+rVV10 single point with Bader charges (20 atoms, 80 k-points): 27 s on 16 vCPUs (Intel Xeon)."]}}